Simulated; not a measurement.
{"formula": "La2PbAt2", "space_group": "P-3m1", "property": "effective masses", "method": {"name": "r²SCAN+rVV10 without spin–orbit coupling or phonons, as the bare bands' conductivity masses, averaged over each edge's carriers at 300 K", "program": "The DFT code and BoltzTraP2 26.3.1", "known_error": "In our tests on two lead chalcogenides, of whose gaps spin–orbit coupling takes much, masses without it were about four times the measured ones or more."}, "notes": ["A carrier's mass is the harmonic mean over directions.", "The distance to the next band is the least at one k-point, among the states within 0.1 eV of the edge.", "Spin–orbit coupling splits a degenerate valence top, and can make the holes' density-of-states mass lighter.", "The remaining notes are on the crystal's structure and ground state.", "Nearly all the compounds of At from which the hull is built are copies of like elements' compounds, so a missing competing phase is likelier than usual.", "Spin–orbit coupling, left out unless a result names it, is strong in At. In our r²SCAN tests it raised four astatides' formation energies by 0.2 eV per At atom, lowered KAtF₄'s by as much, and narrowed the astatides' gaps by up to 0.9 eV.", "Without spin–orbit coupling, the gap in r²SCAN+rVV10 of a compound of Pb, Bi or Po can be far wider than the real one, as it is in PbTe and Bi₂Te₃.", "With spin–orbit coupling a gap in r²SCAN+rVV10 is usually too narrow, so it needn't be nearer the real one than the gap without."], "caution": "Some of these results are doubtful; see the notes after them.", "values": {"electron_mass_mₑ": 0.38, "electron_masses_by_direction_mₑ": {"in the ab plane": 0.3, "along c": 0.91}, "electron_density_of_states_mass_mₑ": 1.1, "effective_density_of_conduction_states_at_300_K_per_cm3": 3e+19, "conduction_bottom_at": "M", "distance_to_the_next_conduction_band_eV": 1.25, "hole_mass_mₑ": 1.5, "hole_masses_by_direction_mₑ": {"in the ab plane": 1.0, "along c": 10}, "hole_density_of_states_mass_mₑ": 2.7, "effective_density_of_valence_states_at_300_K_per_cm3": 1.1e+20, "valence_top_at": "Γ", "distance_to_the_next_valence_band_eV": 0.0}, "structure": {"cell": {"a": 4.664, "c": 11.174}, "sites": [["La", "2d", "1/3", "2/3", 0.1609], ["Pb", "1a", 0, 0, 0], ["At", "2d", "1/3", "2/3", 0.6525]], "relaxed_in": "r²SCAN+rVV10", "starting_structure": "a guess, made by putting other elements into another crystal's structure, with its cell estimated from like compounds, by learned potentials and a fit to DFT's volumes"}, "ground_state": {"method": "r²SCAN+rVV10", "program": "dft", "energy_above_hull_meV_per_atom": 0, "magnetic_order": "none"}, "notes_on_the_results": {"notes": ["Spin–orbit coupling, which is left out, takes much of HSE06's gap, so the real masses may be far from these, and even several times lighter.", "Two bands meet at the valence top, to within 5 meV.", "With spin–orbit coupling HSE06 leaves little or no gap, so the real crystal may be a semimetal without these band edges.", "The remaining notes are on the crystal's structure and ground state.", "Spin–orbit coupling takes the ground state's density of states at the Fermi level from 0.00 to 0.03 per eV per atom."]}, "run_times": {"this_property": ["r²SCAN+rVV10 single point with band energies (5 atoms, 144 k-points, bands at 31 k-points): 33 s on 4 vCPUs (Intel Xeon).", "r²SCAN+rVV10 single point with band energies, 5 runs (5 atoms, 144 k-points): from 7 s (bands at 167 k-points) to 29 s (bands at 255 k-points) on 16 vCPUs, summing to 85 s.", "BoltzTraP2, band interpolation and Boltzmann transport (5 atoms, 3 bands, 667 irreducible k-points): 20 s on 4 vCPUs (AMD EPYC).", "Together these used 26 vCPU-minutes."]}}